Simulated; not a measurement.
{"formula": "Ag5HgSbO6", "space_group": "P-31c", "property": "optical response and colour of a metal", "method": {"name": "r²SCAN", "program": "dft", "known_error": "In our tests on 21 metals, its reflectance near 633 nm missed the measured one by 4 percentage points in the median, but by 19 to 28 in copper, TiN and AuAl₂, and in an earlier test by 38 in VN."}, "notes": ["The spectrum is that of independent particles, without local fields or spin–orbit coupling. The free electrons' damping isn't calculated, but taken as 0.1 eV. The transitions between bands are smeared by 0.1 eV, and their lifetimes, which would smooth peaks and dips, are left out.", "A reflectance is a flat surface's at normal incidence, and the colour is that of its mirror reflection in daylight. They and ε are means over polarisations. The film is free-standing and has that mean ε, and the sunlight is AM1.5G. The sphere is far smaller than the wavelength, and a value for a range is a mean over photon energy.", "r²SCAN puts the filled d bands of Ag too high, so any transitions from them begin too low, in a true metal by some tenths of an eV.", "The remaining notes are on the crystal's structure and ground state.", "r²SCAN puts Cu's and Ag's filled d levels too high, so such a compound's gap is typically 0.8 to 1.5 eV too narrow, and can close."], "caution": "Some of these results are doubtful; see the notes after them.", "structure": {"cell": {"a": 5.935, "c": 12.35}, "sites": [["Ag", "4e", 0, 0, 0.1185], ["Ag", "6g", 0.5, 0, 0], ["Hg", "2c", "1/3", "2/3", 0.25], ["Sb", "2d", "2/3", "1/3", 0.25], ["O", "12i", 0.0471, 0.3958, 0.658]], "relaxed_in": "r²SCAN", "starting_structure": "a calculated one from the Materials Project"}, "values": {"unscreened_plasma_energy_of_free_electrons_eV": null, "polarisation_of_plasmon_and_onset": "none, as they are those of the mean ε", "lowest_plasmon_eV": null, "interband_onset_eV": 1.1, "reflectance_percent": {"450 nm": 24, "550 nm": 24, "633 nm": 23, "650 nm": 24}, "permittivity_at_633_nm": {"ε1": 7.4, "ε2": 2.7}, "interband_ε2": {"0.5 eV": 0.36, "0.75 eV": 0.55, "1 eV": 0.66, "1.25 eV": 1.6, "1.5 eV": 1.8, "2 eV": 2.6, "3 eV": 3.7, "5 eV": 4.3}, "colour_CIELAB": {"L*": 56, "a*": -1, "b*": -1, "C*": 1}, "sunlight_absorbed_by_an_opaque_piece_percent": 77, "daylight_through_a_10_nm_film_percent": 68, "width_of_hyperbolic_range_eV": 0.0, "absorption_of_a_small_sphere_in_water_um2_per_um3": {"400 to 700 nm": 6.7, "700 to 1350 nm": 1.7}, "mean_interband_ε2_from_800_to_2500_nm": 1.0}, "ground_state": {"method": "r²SCAN", "program": "dft", "energy_above_hull_meV_per_atom": 0, "magnetic_order": "none"}, "notes_on_the_results": {"notes": ["In this method it is a semimetal, whose few free carriers depend on how the Fermi level is smeared. Their plasma energy comes out about 0.4 eV, which is too rough to count as a value, and the plasmon gets none either.", "Up to 8 eV, the mean ε₂ of the transitions between bands has a local peak of 6.5 at 3.7 eV. It first reaches 1 at 1.10 eV.", "The absorption of a small sphere of it in water has no strong, clear peak between 0.5 and 5 eV, but rises to 35 μm² per μm³ by 5 eV. The sphere's plasmon needs ε₁ near −3.5 and a small ε₂.", "The remaining notes are on the crystal's structure and ground state.", "Spin–orbit coupling takes the ground state's density of states at the Fermi level from 0.03 to 0.00 per eV per atom."]}, "run_times": {"this_property": ["r²SCAN single point with independent-particle optics (26 atoms, 256 k-points, 282 bands, k·p interpolation between the k-points): 73 s on 16 vCPUs (AMD EPYC)."]}}